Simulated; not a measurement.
{"series": "Capture at the (-1/-2) level of v_Si in silicon, alone and with a neighbouring defect", "what_changes": "the neighbour", "about": "These values are gathered from the members' own records, and the series may have further members that aren't given here. A pair of members is compared in the methods that have both. The methods disagree on it if two put it in opposite orders, each by more than any stated margin, and it's otherwise too close to tell if one is within that margin. Signs are counted likewise. A percentage is null where the mean size is within the margin. Agreement between methods doesn't show that they're right.", "quantities": [{"quantity": "the level above the valence band, in eV", "methods_and_checks": ["DFT, in supercells of 120 to 224 sites, with the screened hybrid HSE06, r²SCAN with 1/ε∞ of exact exchange (DD-r²SCAN), the middle-range hybrid HISS and plain r²SCAN. Each has its own band edges and its own curves, along the line between the two charges' minima. A small v is a vacancy. HSE06's levels passed their lab check, missing 55 measured ones, mostly in Si, Ge and GaN, by 0.13 eV on average (10% of the gap), while HISS's and r²SCAN's failed it. HSE06's differences within a host missed by 0.14 eV, nearly their own mean size, its only three in oxides were about 0.4 eV too shallow, and no gate oxide or silicon nitride was checked."], "members": [{"member": "v_Si", "note": "Its own record has further notes.", "DD-r²SCAN": 0.95, "HISS": 1.27, "r²SCAN": 0.72}, {"member": "v_Si–v_Si", "note": "Its own record has further notes.", "DD-r²SCAN": 0.9, "HISS": 1.16, "r²SCAN": 0.7}, {"member": "v_Si–Li_i", "note": "Its own record has further notes. It's outside the gap in r²SCAN.", "DD-r²SCAN": 1.0, "HISS": 1.24, "r²SCAN": 0.79}, {"member": "C_Si–v_Si", "note": "Its own record has further notes. It's outside the gap in r²SCAN.", "DD-r²SCAN": 1.03, "HISS": 1.38, "r²SCAN": 0.79}, {"member": "Al_Si–v_Si", "note": "Its own record has further notes. In Al_Si–v_Si(-2), Al has left its site.", "DD-r²SCAN": 0.91}, {"member": "Zn_Si–v_Si", "note": "Its own record has further notes. In Zn_Si–v_Si(-1), Zn has left its site. In Zn_Si–v_Si(-2), Zn has left its site. It's outside the gap in r²SCAN.", "r²SCAN": 0.82}, {"member": "Ge_Si–v_Si", "note": "Its own record has further notes. It's outside the gap in r²SCAN.", "DD-r²SCAN": 1.01, "HISS": 1.35, "r²SCAN": 0.78}, {"member": "In_Si–v_Si", "note": "Its own record has further notes. In In_Si–v_Si(-1), In has left its site. In In_Si–v_Si(-2), In has left its site. It's outside the gap in r²SCAN.", "DD-r²SCAN": 1.12, "HISS": 1.36, "r²SCAN": 0.89}, {"member": "Sn_Si–v_Si", "note": "Its own record has further notes. In Sn_Si–v_Si(-1), Sn has left its site. In Sn_Si–v_Si(-2), Sn has left its site.", "DD-r²SCAN": 0.95, "HISS": 1.14, "r²SCAN": 0.77}, {"member": "Te_Si–v_Si", "note": "Its own record has further notes. In Te_Si–v_Si(-2), Te has left its site.", "DD-r²SCAN": 1.03, "HISS": 1.4, "r²SCAN": 0.76}]}, {"quantity": "the mean of the two charges' relaxation energies, in eV", "methods_and_checks": ["DFT, in supercells of 120 to 224 sites, with the screened hybrid HSE06, r²SCAN with 1/ε∞ of exact exchange (DD-r²SCAN), the middle-range hybrid HISS and plain r²SCAN. Each has its own band edges and its own curves, along the line between the two charges' minima. A small v is a vacancy. These missed their lab check: 20 in HSE06, mostly in GaN, were too large by 0.17 eV on average (53% of their mean), as an offset and not a factor, though changes within a host were good to 28%."], "members": [{"member": "v_Si", "note": "Its own record has further notes.", "DD-r²SCAN": 0.31, "HISS": 0.35, "r²SCAN": 0.25}, {"member": "v_Si–v_Si", "note": "Its own record has further notes.", "DD-r²SCAN": 0.17, "HISS": 0.21}, {"member": "v_Si–Li_i", "note": "Its own record has further notes.", "DD-r²SCAN": 0.16, "HISS": 0.2, "r²SCAN": 0.11}, {"member": "C_Si–v_Si", "note": "Its own record has further notes.", "DD-r²SCAN": 0.29, "HISS": 0.34, "r²SCAN": 0.22}, {"member": "Al_Si–v_Si", "note": "Its own record has further notes. In Al_Si–v_Si(-2), Al has left its site."}, {"member": "Zn_Si–v_Si", "note": "Its own record has further notes. In Zn_Si–v_Si(-1), Zn has left its site. In Zn_Si–v_Si(-2), Zn has left its site. r²SCAN's rests on an extended curve.", "r²SCAN": 0.02}, {"member": "Ge_Si–v_Si", "note": "Its own record has further notes.", "DD-r²SCAN": 0.3, "HISS": 0.37, "r²SCAN": 0.23}, {"member": "In_Si–v_Si", "note": "Its own record has further notes. In In_Si–v_Si(-1), In has left its site. In In_Si–v_Si(-2), In has left its site.", "DD-r²SCAN": 0.04, "HISS": 0.07, "r²SCAN": 0.02}, {"member": "Sn_Si–v_Si", "note": "Its own record has further notes. In Sn_Si–v_Si(-1), Sn has left its site. In Sn_Si–v_Si(-2), Sn has left its site.", "DD-r²SCAN": 0.05, "HISS": 0.06, "r²SCAN": 0.03}, {"member": "Te_Si–v_Si", "note": "Its own record has further notes. In Te_Si–v_Si(-2), Te has left its site.", "DD-r²SCAN": 0.29, "HISS": 0.33, "r²SCAN": 0.22}]}, {"quantity": "the classical barrier to capturing an electron, in eV, where the level is in the gap and the curves give one under 2.5", "methods_and_checks": ["DFT, in supercells of 120 to 224 sites, with the screened hybrid HSE06, r²SCAN with 1/ε∞ of exact exchange (DD-r²SCAN), the middle-range hybrid HISS and plain r²SCAN. Each has its own band edges and its own curves, along the line between the two charges' minima. A small v is a vacancy. These missed their lab check: half of 16 in HSE06 were 0.12 to 2.3 eV where the measured activation energy is under 0.09, so a high one doesn't show that the real capture is slow."], "members": [{"member": "v_Si", "note": "Its own record has further notes.", "DD-r²SCAN": 0.08}, {"member": "v_Si–v_Si", "note": "Its own record has further notes. DD-r²SCAN's rests on an extended curve.", "DD-r²SCAN": 0.01, "HISS": 0.0, "r²SCAN": 0.01}, {"member": "v_Si–Li_i", "note": "Its own record has further notes.", "DD-r²SCAN": 0.0, "HISS": 0.0}, {"member": "C_Si–v_Si", "note": "Its own record has further notes.", "DD-r²SCAN": 0.05, "HISS": 0.09}, {"member": "Al_Si–v_Si", "note": "Its own record has further notes. In Al_Si–v_Si(-2), Al has left its site. HSE06's and DD-r²SCAN's rest on an extended curve.", "DD-r²SCAN": 0.01}, {"member": "Zn_Si–v_Si", "note": "Its own record has further notes. In Zn_Si–v_Si(-1), Zn has left its site. In Zn_Si–v_Si(-2), Zn has left its site."}, {"member": "Ge_Si–v_Si", "note": "Its own record has further notes.", "DD-r²SCAN": 0.07}, {"member": "In_Si–v_Si", "note": "Its own record has further notes. In In_Si–v_Si(-1), In has left its site. In In_Si–v_Si(-2), In has left its site.", "DD-r²SCAN": 0.0, "HISS": 0.0}, {"member": "Sn_Si–v_Si", "note": "Its own record has further notes. In Sn_Si–v_Si(-1), Sn has left its site. In Sn_Si–v_Si(-2), Sn has left its site.", "r²SCAN": 0.01}, {"member": "Te_Si–v_Si", "note": "Its own record has further notes. In Te_Si–v_Si(-2), Te has left its site.", "DD-r²SCAN": 0.05, "HISS": 0.09, "r²SCAN": 0.07}]}, {"quantity": "the classical barrier to capturing a hole, in eV, where the level is in the gap and the curves give one under 2.5", "methods_and_checks": ["DFT, in supercells of 120 to 224 sites, with the screened hybrid HSE06, r²SCAN with 1/ε∞ of exact exchange (DD-r²SCAN), the middle-range hybrid HISS and plain r²SCAN. Each has its own band edges and its own curves, along the line between the two charges' minima. A small v is a vacancy. These missed their lab check: half of 16 in HSE06 were 0.12 to 2.3 eV where the measured activation energy is under 0.09, so a high one doesn't show that the real capture is slow."], "members": [{"member": "v_Si", "note": "Its own record has further notes. HSE06's is not found, as the level stops moving. In HSE06 the carrier moves to other atoms on the way to the valence band, and the curves follow it."}, {"member": "v_Si–v_Si", "note": "Its own record has further notes. HSE06's is 1.3 to over 2.5, by where the extension begins. DD-r²SCAN's and HISS's rest on an extended curve. In HSE06 the range of the hole's barrier includes an extension from a point at which two orbitals seem to mix, which tends to be too high."}, {"member": "v_Si–Li_i", "note": "Its own record has further notes. HSE06's, DD-r²SCAN's and HISS's rest on an extended curve."}, {"member": "C_Si–v_Si", "note": "Its own record has further notes. HSE06's is not found, as too few points count."}, {"member": "Al_Si–v_Si", "note": "Its own record has further notes. In Al_Si–v_Si(-2), Al has left its site. HSE06's is not found, as the level stops moving."}, {"member": "Zn_Si–v_Si", "note": "Its own record has further notes. In Zn_Si–v_Si(-1), Zn has left its site. In Zn_Si–v_Si(-2), Zn has left its site. HSE06's is over 2.5."}, {"member": "Ge_Si–v_Si", "note": "Its own record has further notes. HSE06's is not found, as too few points count."}, {"member": "In_Si–v_Si", "note": "Its own record has further notes. In In_Si–v_Si(-1), In has left its site. In In_Si–v_Si(-2), In has left its site. HSE06's is over 2.5."}, {"member": "Sn_Si–v_Si", "note": "Its own record has further notes. In Sn_Si–v_Si(-1), Sn has left its site. In Sn_Si–v_Si(-2), Sn has left its site. HSE06's is over 2.5."}, {"member": "Te_Si–v_Si", "note": "Its own record has further notes. In Te_Si–v_Si(-2), Te has left its site. HSE06's is not found, as the level stops moving. In HSE06 the carrier moves to other atoms on the way to the valence band, and the curves follow it."}]}]}